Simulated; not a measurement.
{"material": "amorphous SiO₂/largely crystalline HfO₂ with an oxide layer of 50% Ce and 50% Cs, at 3.6×10¹⁴ cations/cm²", "family": "thinner and thicker dipole layers between amorphous silica and largely crystalline hafnia", "design": {"dopant": "Ce", "codopant": "Cs", "share": 50, "cations": 4}, "added_cations_1e14_per_cm2": {"Ce": 1.81, "Cs": 1.81}, "method": "Learned potentials made this structure. NEP89 quenched the two films, and PET-MAD relaxed them, and then, with every mass set to 25 u, melted the middle of the stack at 5000 K, held it at 3200 K for 4.5 ps, cooled it to 1400 K in 9 ps and then to 100 K, and relaxed it. r²SCAN at 500 eV (PAW, Γ point, dipole correction) then relaxed it for up to 12 steps, towards 0.12 eV/Å. Atoms tagged 0 stayed where the potentials put them, and those tagged 2 moved as one body. The undoped stacks' and crystalline oxides' values were calculated beforehand in the DFT code, with the same PAW files. A threshold shift is the vacuum step of a blank, which is the same stack with a layer of HfO₂, less this stack's. The blank's layer has as many cations as this one. What HSE06 adds to the blank is taken from a blank with eight. No cell was tested for whether bonds still join the silica to the hafnia.", "check_against_measurements": "At this dose the method failed its check. With La, Al and Y, mean shifts from the blank were 0.165 V off, where predicting no shift gives 0.166, though the three came out in the measured order. From the stack with no layer, which wasn't the check's zero, they were 0.05 V off. The measured values were interpolated or scaled from other doses, and the other elements and quantities are unchecked at this one. No measured shift was compared for Ce. No measured shift was compared for Cs.", "limits": "There is no silicon channel, gate metal or fixed charge, and the layer was put at the interface by hand. The potentials have no explicit long-range electrostatics. PET-MAD's energies favour large dipoles more than r²SCAN's do, so it probably exaggerates differences between layers. The slab's free faces can set its gap. The melt's height is fixed by an assumed volume for each oxide, which the added thickness mostly repeats.", "note": "This is one small glass. Its step scatters from glass to glass by 0.6 to 1.2 V, depending on the layer, so only the mean of many is a prediction. A state's shares are as the DFT code divides it among the atoms, and another division would give other shares.", "zero_of_the_shifts": "The blank only adds HfO₂ to HfO₂, which should shift nothing, yet its vacuum step lies 0.21 ± 0.05 V from that of the stack with no layer, for an unknown cause. So the zero of these shifts is unsure by about that much, and those from the blank were mostly more negative than the measured ones.", "threshold_shift_of_all_cells_V": {"mean": -0.886, "standard_error": 0.075, "cells": 119, "mean_from_the_stack_with_no_layer": -0.658}, "r2SCAN": {"vacuum_step_hafnia_less_silica_eV": -1.029, "slab_gap_eV": 1.872, "highest_filled_state_shares": {"Si": 0.01, "O": 0.92, "Hf": 0.04, "Ce": 0.04, "Cs": 0.0}, "lowest_empty_state_shares": {"Si": 0.0, "O": 0.03, "Hf": 0.0, "Ce": 0.96, "Cs": 0.0}, "threshold_shift_V": -0.317, "largest_force_left_eV_per_angstrom": 0.099, "dopants": {"Ce": {"effective_coordination_number": 4.69, "oxygen_bond_angstrom": 2.217, "share_of_its_oxygens_on_Si": 0.36, "share_of_its_oxygens_on_Hf": 0.64}, "Cs": {"effective_coordination_number": 7.4, "oxygen_bond_angstrom": 3.269, "share_of_its_oxygens_on_Si": 0.62, "share_of_its_oxygens_on_Hf": 0.38}}, "Si_O_Si_bridges": 46, "oxygens_on_one_Si": 4, "O_O_bonds": 0}, "structure_from_the_learned_potentials": {"cell_angstrom": [10.5, 10.5, 28.0], "elements": "Si O Si O O Si Si O Si O O O O Si O Si O O O O Si O Si O O Si Si Si O O O O Si O O Si O O O Si O O O Si O Si O O O O O O O Si Si O O O O O O O Si Si Si O Si O O Si O O Hf Hf Hf Hf Hf O O O Hf Hf O Hf Hf O O O O O O Hf O O O O O O Hf Hf O Hf O O O O O O Hf O O O Hf O Hf O Hf Hf O O O O O Hf O Hf O O O O O Hf Hf O Hf Hf O O O O O O O O Ce O O O O Ce Cs O Cs", "tags": "111100101001000000000101111000010101001010100010101100110001111111110011222122222111221121121212111112121112121222121121221212121221122121112122111111111", "positions_angstrom": [[7.142, 4.76, 9.06], [4.736, 2.487, 11.83], [0.795, 2.014, 10.889], [8.816, 9.822, 12.367], [0.617, 8.298, 5.635], [5.634, 7.336, 8.316], [5.334, 4.016, 11.591], [6.863, 6.361, 8.765], [10.231, 9.15, 11.86], [8.092, 10.269, 7.712], [0.619, 5.64, 5.771], [4.961, 8.171, 9.561], [3.835, 1.949, 5.145], [0.667, 4.243, 6.601], [4.625, 6.351, 7.49], [8.202, 0.136, 6.117], [4.425, 3.103, 7.386], [7.179, 9.641, 5.305], [0.771, 4.534, 8.199], [8.822, 2.155, 8.346], [4.677, 1.736, 8.225], [5.94, 4.167, 10.028], [8.435, 2.931, 6.979], [2.551, 9.388, 9.535], [6.288, 4.2, 12.854], [2.969, 6.209, 11.401], [3.743, 1.436, 11.11], [1.352, 7.004, 6.231], [7.817, 1.752, 5.994], [5.42, 7.312, 5.144], [9.778, 3.491, 6.279], [0.054, 9.443, 10.303], [3.579, 0.453, 5.788], [10.056, 1.472, 11.787], [2.006, 3.444, 6.168], [3.815, 8.938, 10.451], [9.753, 10.49, 5.637], [1.272, 7.04, 7.865], [3.432, 7.776, 11.529], [5.799, 8.831, 5.71], [4.205, 10.35, 11.221], [2.869, 7.014, 5.682], [2.226, 1.777, 11.657], [7.788, 0.97, 8.76], [6.238, 1.427, 8.549], [0.658, 9.84, 6.133], [8.433, 4.536, 10.048], [2.009, 0.063, 5.578], [10.464, 6.071, 10.018], [0.725, 9.852, 7.742], [7.996, 0.622, 10.296], [7.559, 1.671, 12.715], [3.978, 0.544, 7.366], [3.627, 3.347, 5.991], [0.219, 6.516, 12.909], [0.991, 1.193, 9.506], [5.976, 8.555, 7.303], [4.214, 4.76, 5.392], [7.401, 4.099, 7.502], [1.732, 6.064, 12.447], [0.857, 9.581, 12.93], [3.798, 1.847, 9.556], [9.836, 4.803, 10.811], [1.178, 5.895, 8.989], [8.533, 0.833, 11.81], [4.144, 5.155, 11.728], [1.111, 10.085, 9.267], [0.17, 7.117, 14.392], [4.566, 9.791, 5.227], [4.319, 6.324, 5.887], [0.41, 3.574, 10.704], [2.534, 5.892, 9.862], [6.927, 4.346, 21.325], [9.515, 2.593, 22.423], [4.264, 9.595, 22.416], [2.832, 4.41, 17.656], [9.517, 9.592, 22.421], [8.368, 0.846, 22.849], [5.518, 6.094, 20.84], [2.796, 6.095, 21.036], [1.681, 4.346, 21.327], [5.333, 6.144, 18.733], [4.194, 7.896, 19.026], [0.403, 2.474, 18.705], [9.514, 6.091, 22.423], [5.558, 4.348, 22.8], [9.518, 0.999, 18.361], [1.438, 4.335, 19.229], [0.308, 7.848, 22.789], [3.761, 9.522, 17.063], [6.648, 6.259, 17.147], [1.681, 7.846, 21.319], [9.135, 6.234, 17.156], [8.366, 4.346, 22.851], [1.694, 2.687, 17.169], [0.307, 4.341, 22.797], [7.812, 4.12, 15.32], [1.382, 0.708, 19.201], [2.755, 7.782, 17.605], [3.401, 1.088, 16.49], [4.187, 4.394, 19.123], [6.93, 7.841, 21.321], [3.94, 6.128, 17.177], [2.794, 2.598, 21.039], [6.657, 0.82, 19.163], [4.847, 1.275, 15.181], [1.152, 8.944, 17.0], [0.269, 2.588, 20.841], [5.419, 2.675, 18.666], [8.048, 6.092, 21.029], [6.706, 7.808, 19.232], [5.515, 2.604, 20.84], [6.931, 0.846, 21.321], [2.794, 9.596, 21.028], [0.111, 9.576, 18.643], [5.557, 0.847, 22.788], [7.844, 0.664, 17.268], [5.19, 9.703, 18.672], [8.368, 7.838, 22.849], [9.453, 7.878, 19.036], [8.043, 2.597, 21.035], [3.117, 7.849, 22.846], [9.156, 9.426, 16.963], [4.264, 2.597, 22.426], [1.474, 7.843, 19.206], [1.678, 0.845, 21.322], [9.948, 7.585, 11.968], [3.117, 0.844, 22.847], [1.472, 6.026, 17.27], [0.266, 9.597, 20.836], [5.558, 7.846, 22.792], [7.964, 7.853, 17.661], [7.861, 4.545, 17.241], [3.117, 4.349, 22.856], [4.266, 6.096, 22.425], [0.044, 6.026, 18.645], [5.517, 9.591, 20.833], [6.614, 9.493, 17.236], [9.571, 4.044, 18.289], [6.728, 4.45, 19.092], [0.273, 6.091, 20.842], [4.216, 3.073, 16.962], [0.308, 0.841, 22.795], [8.04, 9.593, 21.039], [0.371, 9.488, 15.028], [4.224, 1.012, 18.464], [6.929, 2.581, 17.271], [8.182, 1.133, 15.401], [9.787, 5.185, 12.422], [6.613, 2.46, 14.502], [0.195, 3.16, 14.51], [1.739, 0.488, 15.386], [7.198, 6.716, 13.795]]}, "structure_after_r2SCAN": {"cell_angstrom": [10.5, 10.5, 28.0], "elements": "Si O Si O O Si Si O Si O O O O Si O Si O O O O Si O Si O O Si Si Si O O O O Si O O Si O O O Si O O O Si O Si O O O O O O O Si Si O O O O O O O Si Si Si O Si O O Si O O Hf Hf Hf Hf Hf O O O Hf Hf O Hf Hf O O O O O O Hf O O O O O O Hf Hf O Hf O O O O O O Hf O O O Hf O Hf O Hf Hf O O O O O Hf O Hf O O O O O Hf Hf O Hf Hf O O O O O O O O Ce O O O O Ce Cs O Cs", "tags": "111100101001000000000101111000010101001010100010101100110001111111110011222122222111221121121212111112121112121222121121221212121221122121112122111111111", "positions_angstrom": [[7.169, 4.76, 9.058], [4.759, 2.456, 11.816], [0.821, 1.937, 10.888], [8.846, 9.705, 12.274], [0.617, 8.298, 5.635], [5.634, 7.336, 8.316], [5.424, 3.954, 11.618], [6.863, 6.361, 8.765], [10.23, 9.004, 11.78], [8.092, 10.269, 7.712], [0.619, 5.64, 5.771], [4.982, 8.159, 9.572], [3.835, 1.949, 5.145], [0.667, 4.243, 6.601], [4.625, 6.351, 7.49], [8.202, 0.136, 6.117], [4.425, 3.103, 7.386], [7.179, 9.641, 5.305], [0.771, 4.534, 8.199], [8.822, 2.155, 8.346], [4.677, 1.736, 8.225], [6.014, 4.128, 10.049], [8.435, 2.931, 6.979], [2.545, 9.286, 9.539], [6.384, 4.104, 12.875], [3.059, 6.143, 11.356], [3.763, 1.414, 11.104], [1.352, 7.004, 6.231], [7.817, 1.752, 5.994], [5.42, 7.312, 5.144], [9.778, 3.491, 6.279], [0.013, 9.242, 10.208], [3.579, 0.453, 5.788], [10.096, 1.391, 11.795], [2.006, 3.444, 6.168], [3.82, 8.899, 10.458], [9.753, 10.49, 5.637], [1.272, 7.04, 7.865], [3.467, 7.722, 11.533], [5.799, 8.831, 5.71], [4.196, 10.32, 11.21], [2.869, 7.014, 5.682], [2.251, 1.759, 11.671], [7.788, 0.97, 8.76], [6.238, 1.427, 8.549], [0.658, 9.84, 6.133], [8.492, 4.558, 10.006], [2.009, 0.063, 5.578], [10.565, 6.028, 10.066], [0.725, 9.852, 7.742], [8.051, 0.555, 10.258], [7.57, 1.559, 12.616], [3.978, 0.544, 7.366], [3.627, 3.347, 5.991], [0.305, 6.375, 12.864], [1.009, 1.067, 9.552], [5.976, 8.555, 7.303], [4.214, 4.76, 5.392], [7.401, 4.099, 7.502], [1.808, 5.938, 12.368], [0.958, 9.468, 12.713], [3.793, 1.829, 9.552], [9.895, 4.734, 10.785], [1.233, 5.879, 8.981], [8.591, 0.729, 11.769], [4.252, 5.129, 11.72], [1.103, 9.971, 9.271], [0.415, 6.996, 14.338], [4.566, 9.791, 5.227], [4.319, 6.324, 5.887], [0.426, 3.479, 10.636], [2.623, 5.856, 9.809], [7.677, 3.994, 21.041], [10.265, 2.24, 22.139], [5.014, 9.243, 22.132], [3.59, 4.077, 17.351], [10.267, 9.24, 22.137], [9.118, 0.494, 22.565], [6.268, 5.741, 20.556], [3.546, 5.742, 20.752], [2.431, 3.993, 21.043], [6.069, 5.814, 18.46], [4.926, 7.55, 18.745], [1.157, 2.135, 18.43], [10.264, 5.739, 22.138], [6.308, 3.996, 22.516], [10.286, 0.68, 18.007], [2.198, 4.001, 18.932], [1.058, 7.495, 22.505], [4.453, 9.193, 16.822], [7.385, 5.935, 16.892], [2.431, 7.494, 21.035], [9.875, 5.883, 16.949], [9.116, 3.993, 22.567], [2.477, 2.329, 16.901], [1.057, 3.989, 22.513], [8.411, 3.867, 15.104], [2.13, 0.353, 18.908], [3.49, 7.441, 17.332], [4.027, 0.742, 16.283], [4.922, 4.046, 18.826], [7.68, 7.488, 21.037], [4.692, 5.799, 16.884], [3.544, 2.245, 20.755], [7.389, 0.467, 18.873], [5.431, 0.831, 14.96], [1.861, 8.601, 16.745], [1.019, 2.235, 20.557], [6.146, 2.332, 18.401], [8.798, 5.739, 20.745], [7.441, 7.471, 18.955], [6.265, 2.251, 20.556], [7.681, 0.493, 21.037], [3.544, 9.244, 20.744], [0.843, 9.25, 18.379], [6.307, 0.495, 22.504], [8.557, 0.331, 16.968], [5.92, 9.365, 18.396], [9.118, 7.486, 22.565], [10.191, 7.559, 18.769], [8.793, 2.245, 20.75], [3.867, 7.497, 22.562], [9.866, 9.108, 16.696], [5.014, 2.245, 22.142], [2.213, 7.467, 18.922], [2.428, 0.493, 21.038], [9.934, 7.456, 12.024], [3.867, 0.492, 22.563], [2.212, 5.68, 16.959], [1.016, 9.244, 20.552], [6.308, 7.494, 22.508], [8.708, 7.512, 17.404], [8.602, 4.224, 17.016], [3.867, 3.996, 22.572], [5.016, 5.744, 22.141], [0.817, 5.693, 18.371], [6.267, 9.239, 20.549], [7.329, 9.141, 16.953], [10.338, 3.668, 17.977], [7.469, 4.116, 18.828], [1.023, 5.738, 20.558], [5.005, 2.762, 16.626], [1.058, 0.488, 22.511], [8.79, 9.24, 20.755], [0.92, 9.231, 14.86], [4.946, 0.688, 18.211], [7.652, 2.26, 17.036], [8.768, 0.859, 15.13], [9.879, 5.05, 12.41], [6.992, 2.318, 14.505], [0.747, 2.932, 14.347], [2.374, 0.164, 15.156], [7.186, 6.69, 13.736]]}, "run_times": ["melt and quench of 2 cells with the learned potential PET-MAD, 64 runs (153 atoms): 3,071 to 5,132 s each on 4 vCPUs (AMD EPYC, Intel Xeon).", "r²SCAN relaxation, 125 runs (153 atoms): 310 to 4,930 s each on 16 vCPUs (AMD EPYC, Intel Xeon).", "HSE06 single point, 4 runs (153 atoms): 398 to 984 s each on 16 vCPUs (AMD EPYC, Intel Xeon).", "r²SCAN relaxation, with no result as it passed its time limit: 21,604 s on 16 vCPUs (AMD EPYC)."]}